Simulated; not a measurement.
{"formula": "K3VO3S", "space_group": "P2_1/m", "property": "Bader charges", "method": {"name": "r²SCAN, with Bader's analysis of the density", "program": "our DFT code", "known_error": "In our tests on over 100 crystals, our DFT code's and VASP's mean charges of an element differed by 0.01 e in the median, and by about 0.3 e at most, in perchlorates, where our DFT code's match a calculation with all the electrons."}, "notes": ["A Bader charge is not an oxidation state: in a salt it's usually smaller, and in an alloy it also counts how the atoms share the space.", "Our own script averages the atoms' charges, and gives any maximum of the density on a bond between two like atoms of a non-metal or metalloid to those atoms.", "The remaining notes are on the crystal's structure and ground state.", "In a chromate or an alkali metal's vanadate, the gap in r²SCAN can be too wide, as four were by 15 to 23% in our tests."], "values": {"mean_charges_e": {"K": 0.85, "V": 2.09, "O": -1.13, "S": -1.23}, "mean_basin_volumes_Å3": {"K": 20.8, "V": 8.1, "O": 19.0, "S": 37.6}}, "structure": {"cell": {"a": 6.595, "b": 5.872, "c": 8.77, "beta": 103.12}, "sites": [["K", "2e", 0.1865, 0.25, 0.0313], ["K", "2e", 0.2551, 0.25, 0.4996], ["K", "2e", 0.7194, 0.25, 0.223], ["V", "2e", 0.8019, 0.25, 0.709], ["O", "2e", 0.6891, 0.25, 0.5157], ["O", "4f", 0.0485, 0.5161, 0.2425], ["S", "2e", 0.5556, 0.25, 0.8475]], "relaxed_in": "r²SCAN", "starting_structure": "a calculated one from the Materials Project"}, "ground_state": {"method": "r²SCAN", "program": "our DFT code", "energy_above_hull_meV_per_atom": 0, "magnetic_order": "none"}, "run_times": {"this_property": ["Our DFT code, r²SCAN single point with Bader charges (16 atoms, 120 k-points): 10 s on 16 vCPUs (AMD EPYC)."]}}